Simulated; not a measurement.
{"formula": "SrAlCr2O8", "space_group": "Cm", "property": "relaxed structure and formation energy", "method": {"name": "r²SCAN+U (U = 1 eV on Cr)", "program": "dft", "known_error": "On oxides and halides with a U in our tests, it missed measured formation enthalpies by 0.03 eV per atom and volumes by 1% on average. Its competing phases and elements may have used any of our builds. Put on one zero, their energies agreed within 0.13 meV per atom in nine of ten, but about one magnetic run in fifty ended in another state."}, "notes": ["A learned potential took the relaxation's first steps, and DFT finished it. No distortion of lower symmetry was looked for, except any that an order of spins or orbitals brings, so the crystal may be unstable against one.", "The hull is built from a list of measured and predicted phases of these elements, in the same method. Most of those were relaxed by a learned potential and then loosely by DFT, which in a few left the potential's cell as it was.", "The energies of the metals with a U, and of O₂, F₂ and Cl₂, each have a shift that is fitted to measured formation enthalpies.", "The states at the Fermi level are averaged over about 0.1 eV.", "A label such as Cr1 counts that element's sites, in the structure's order.", "The formation energy is relative to fcc Sr (ferromagnetic in r²SCAN, unlike the real metal; the moments lower that metal by about 8 meV per Sr atom), fcc Al, Cr's fitted energy and O₂'s fitted energy.", "Our list of phases has no other structure of this formula, so none was compared.", "r²SCAN+U can choose the wrong magnetic order, or give one to a crystal that really has none."], "caution": "Some of these results are doubtful; see the notes after them.", "structure": {"cell": {"a": 9.202, "b": 5.311, "c": 6.693, "beta": 90.02}, "sites": [["Sr", "2a", 0, 0, 0], ["Al", "2a", 0.0142, 0, 0.5014], ["Cr", "2a", 0.3467, 0, 0.2511], ["Cr", "2a", 0.6795, 0, 0.7507], ["O", "2a", 0.1725, 0, 0.3227], ["O", "2a", 0.3566, 0, 0.0085], ["O", "2a", 0.691, 0, 0.9936], ["O", "2a", 0.8511, 0, 0.6684], ["O", "4b", 0.0909, 0.2403, 0.6772], ["O", "4b", 0.4316, 0.2599, 0.3296]], "relaxed_in": "r²SCAN+U (U = 1 eV on Cr)", "before_relaxation": {"source": "a calculated one from the Alexandria database", "space_group": "P-3m1", "cell": {"a": 5.388, "c": 6.785}, "sites": [["Sr", "1a", 0, 0, 0], ["Al", "1b", 0, 0, 0.5], ["Cr", "2d", "1/3", "2/3", 0.252], ["O", "2d", "1/3", "2/3", 0.008], ["O", "6i", 0.1592, 0.8408, 0.327]]}}, "values": {"formation_energy_eV_per_atom": -2.371, "energy_above_hull_meV_per_atom": 98, "band_gap_eV": 0.0, "states_at_fermi_level_per_eV_per_atom": 0.42, "unenhanced_sommerfeld_coefficient_mJ_per_K2_per_mol_of_atoms": 0.99, "density_g_per_cm3": 3.52, "volume_Å3_per_atom": 13.63, "magnetic_order": "ferromagnetic", "kind_of_order_is_decided_in_this_method": true, "net_moment_μB_per_formula_unit": 1.0, "dimensions_of_bonding": 3, "is_polar": true, "nearest_neighbours_Å": {"Cr–O": 1.63, "Al–O": 1.87, "Sr–O": 2.61}, "neighbours": {"Sr": "12 O at 2.61 to 3.28 Å", "Al": "6 O (3 at 1.87 and 3 at 1.88 Å) [AlO₆ octahedron, angles 86 to 96°]", "Cr1 and Cr2": "4 O at 1.63 to 1.68 Å [CrO₄ tetrahedron]", "O1, O4, O5 and O6": "1 Cr at 1.67 to 1.68 Å, 1 Al at 1.87 to 1.88 Å (Cr–O–Al 157 to 163°) and 1 Sr at 2.61 to 2.68 Å", "O2 and O3": "1 Cr at 1.63 Å and 3 Sr at 2.84 to 3.28 Å"}, "shortest_distances_of_other_pairs_Å": {"Sr–Al": 3.34, "Sr–Cr": 3.39, "Al–Cr": 3.49}, "lowest_mixture_of_other_formulas": [{"formula": "SrCrO4", "space_group": "P2_1/c", "share_of_atoms": 0.5, "formation_energy_eV_per_atom": -2.479, "structure_is_from": "the Materials Project"}, {"formula": "Cr5O12", "space_group": "Pbcn", "share_of_atoms": 0.283, "formation_energy_eV_per_atom": -1.84, "structure_is_from": "the Materials Project"}, {"formula": "Al2O3", "space_group": "R-3c", "share_of_atoms": 0.208, "formation_energy_eV_per_atom": -3.397, "structure_is_from": "the Materials Project"}, {"formula": "O2", "share_of_atoms": 0.008}], "energy_above_that_mixture_meV_per_atom": 98}, "notes_on_the_results": {"notes": ["The crystal's relaxation began in space group P-3m1 with 12 atoms in the primitive cell, and didn't keep that symmetry.", "Through its 12 O, Sr shares faces with 2 Al, and edges with 6 Sr and 6 Cr. Through its 6 O, Al shares faces with 2 Sr, and corners with 6 Cr. Through its 4 O, each Cr shares edges with 3 Sr, and corners with 3 Al.", "Occupations of the d shells' natural orbitals, out of 1 for each spin, with U = 1 eV on Cr: Cr2, majority 0.73, 0.46, 0.43 × 2, 0.40 and minority 0.40 × 2, 0.39, 0.37, 0.33; Cr1, majority 0.69, 0.46, 0.43, 0.42, 0.41 and minority 0.40 × 3, 0.37, 0.34.", "The electrons with a U may settle in several states, and this is the lowest that a search found in this cell.", "Its Fermi level lies about 0.2 eV above a gap of about 1.9 eV, with 1 electron between them for every 12 atoms.", "The crystal comes out as a metal with its U, which suits insulators: a U favours moments, and an order of charges or orbitals that would open a gap can be missed."]}, "run_times": {"relaxation_and_ground_state": ["The learned potential PET-OMat, first guess at the structure, which DFT may not use (12 atoms): 11 s on 4 vCPUs (AMD EPYC).", "r²SCAN+U single point, 9 runs (12 atoms): from 8 s (72 k-points, spin-polarised) to 29 s (64 k-points, spin-polarised) on 4 vCPUs, summing to 2.9 min.", "r²SCAN+U single point, 20 runs (spin-polarised): from 12 s (12 atoms, 144 k-points, light settings) to 79 s (24 atoms, 96 k-points, light settings) on 16 vCPUs (AMD EPYC), summing to 9.2 min.", "r²SCAN+U search for the lowest filling of the orbitals, 3 runs (12 atoms, 18 k-points, spin-polarised, light settings): 12 s to 1.8 min each on 4 vCPUs (AMD EPYC), summing to 3.8 min.", "r²SCAN+U relaxation, 4 runs (spin-polarised): from 36 s (12 atoms, 240 k-points, 5 steps) to 7.8 min (24 atoms, 112 k-points, 21 steps) on 16 vCPUs (AMD EPYC), summing to 12 min.", "r²SCAN+U single point with band energies, 2 runs (12 atoms, 576 k-points, spin-polarised): 27 s (bands at 42 k-points) and 42 s (bands at 348 k-points) on 16 vCPUs (AMD EPYC).", "Together these used 6.3 vCPU-hours."]}}